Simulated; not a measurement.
{"step": "SiCl3I* → SiCl3* + I*", "face": "NbSi₂(10-12)", "about": "Part of a network of reactions for the thermal atomic layer deposition of NbSi2 on itself. The slab was cut from the crystal at rev-vdW-DF2's lattice (a = 4.810, c = 6.607 Å), and is 7.6 Å thick, with its lowest 52% of atoms held and Si outermost. In rev-vdW-DF2 it had the lowest surface energy, by only 1 to 3%, of 24 endings of 6 low-index faces that aren't polar, each in its smallest cell, at chemical potentials midway between those of the film's equilibria with its two neighbouring solids. In rev-vdW-DF2's tests of this slab with Cl, CO and an adatom, a finer k-mesh than the energies' moved an energy of adsorption by up to 0.006 eV (0.5%), a wider cell (where the site was the same) by 0.01 eV (1.0%), and more held layers by 0.03 eV (2.5%), where the percentages are of those energies' mean size.", "method": "Plane-wave PAW DFT in our DFT code. rev-vdW-DF2 made the structures and vibrations, from starts that learned potentials proposed, and r²SCAN+rVV10, optB88-vdW and RPBE are single points on those structures. optB88-vdW is close kin to rev-vdW-DF2, so their agreement shows little, and RPBE has no dispersion, so it binds large fragments too weakly. A star marks what is adsorbed. Each fragment is alone in its cell on a clean face, where a film that grows is crowded and rough. Energies are electronic, with no zero-point energy unless they say so. The slab is Nb27Si60, with its lowest 45 atoms held, in a cell of 1.53 nm² by 27.5 Å, with a dipole correction. Its k-mesh is 2×2 shifted for structures and 3×3 shifted for energies, which are extrapolated from a Gaussian smearing of 0.2 eV. Each energy had a search for lower electronic states. rev-vdW-DF2's also tested for a magnet, and the other methods have spin only where it found one. Wavenumbers are with the slab held still, so by the reduced mass the stretch of a bond to one of its atoms is too low, by up to about half where that atom is much the lighter. Reactants and products are each at their lowest found, and apart, from runs that aren't among those timed here. For a metal complex that any cycle doses, a whole silane, H2, O2, O3 and N2O, that is only among the forms in which it lands from the gas. Free molecules and solids were relaxed in rev-vdW-DF2 too, in cells and meshes of their own, and each method has one cutoff for them and the slab. Atoms count as bonded within 1.22 times the sum of their covalent radii plus 0.1 Å, and hollows of different stacking aren't told apart.", "search": "The learned potential PET-MAD began 18 scans and 40 guesses with the bonds half made, and refined the lowest, which it also tried at 24 other places. Another learned potential climbed from 32 copies of the lowest tops. DFT tried 4 of the lowest paths, and a lower one may exist. Moves between sites and conformers are taken to be faster than the step. One calculator jumped between all these structures, which is the likely cause of any warning on its trajectory's energy.", "known_errors": ["Against 15 barriers of small molecules on Ru, Rh, Ir and NiAl, derived from measurements (three are those of functionals that match molecular beams, one of them RPBE), the mean absolute error was 0.41 eV (46% of the mean size) in rev-vdW-DF2, 0.50 (55%) in r²SCAN+rVV10, 0.35 (39%) in optB88-vdW and 0.16 (18%) in RPBE. On average rev-vdW-DF2 put the 7 from the gas 0.56 eV (77%) too low, the 5 splittings on the surface 0.29 eV (31%) too low and the 3 recombinations 0.28 eV (22%) too high. In rev-vdW-DF2, 29 differences between them of over 0.2 eV (0.87 on average) were 58% off, and 86% had the right sign. So rev-vdW-DF2 missed our pass mark (0.2 eV and 25%, with differences under 50% off and 85% right in sign). RPBE met it. Trends between faces are barely tested. No measured case had a halogen, a precursor or a large ligand, or was on Mo or a silicide.", "A random 162 steps were searched again on PET-MAD alone, about three times as hard and from another seed. In rev-vdW-DF2 its top was over 0.1 eV lower (about 14% of a typical barrier) in 24, and that much higher in 11. Only 10 of the lower ones were converged saddles that lead to the products, and those were at most 0.5 eV lower.", "As a test of the program alone, VASP made r²SCAN+rVV10 single points on the same structures for 1099 steps of smaller fragments without spin. Its barriers differed from our DFT code's by a mean 0.004 eV (0.6% of their mean size), and by at most 0.03."], "outcome": "The top is a saddle that was converged on DFT's forces, with a negative curvature along its mode. DFT relaxations from its two sides gave the structures before and after it. Those could stop at 0.05 eV/Å, so either may be a shelf and no true minimum.", "top_above_the_reactants_eV": {"rev-vdW-DF2": 0.21, "r²SCAN+rVV10": 0.31, "optB88-vdW": 0.23, "RPBE": 0.33, "range": "0.12 eV, 44% of their mean size (0.10 eV without RPBE)"}, "top_above_the_free_molecule_eV": {"rev-vdW-DF2": -0.35, "r²SCAN+rVV10": -0.25, "optB88-vdW": -0.4, "RPBE": 0.6, "range": "1.00 eV, 250% of their mean size (0.15 eV without RPBE)", "signs": "differ, but only by RPBE's"}, "reaction_energy_eV": {"rev-vdW-DF2": -1.43, "r²SCAN+rVV10": -1.39, "optB88-vdW": -1.34, "RPBE": -0.96, "range": "0.47 eV, 37% of their mean size (0.09 eV without RPBE)", "signs": "agree"}, "rates": {"about": "By transition-state theory, at kT/h over the highest in free energy of the top and the two sides, with no tunnelling, diffusion or count of equivalent paths. Where two fragments meet, a constant is per site, and is to be multiplied by both coverages. The adsorbate's atoms vibrate harmonically on a rigid slab, with imaginary modes and those under 50 cm⁻¹ raised to that, which understates the entropy of what is loosely bound.", "°C": [200, 300, 400], "forward": {"rev-vdW-DF2_zero_point_change_to_the_top_eV": -0.02, "rev-vdW-DF2_prefactor_over_the_top_at_300_°C_per_s": "2.9e+12", "log10_rate_constant_per_s": {"rev-vdW-DF2": [10.3, 10.7, 11.0], "r²SCAN+rVV10": [9.3, 9.9, 10.3], "optB88-vdW": [10.2, 10.6, 10.9], "RPBE": [9.1, 9.7, 10.2], "range": [1.2, 1.0, 0.8], "range_without_RPBE": [1.0, 0.8, 0.7]}}, "backward": {"rev-vdW-DF2_zero_point_change_to_the_top_eV": 0.0, "rev-vdW-DF2_prefactor_over_the_top_at_300_°C_per_s": "4.6e+12", "log10_rate_constant_per_s": {"rev-vdW-DF2": [-4.8, -1.8, 0.4], "r²SCAN+rVV10": [-5.4, -2.3, -0.1], "optB88-vdW": [-4.0, -1.1, 1.0], "RPBE": [-1.0, 1.4, 3.0], "range": [4.4, 3.7, 3.1], "range_without_RPBE": [1.4, 1.2, 1.1]}}, "from_the_gas": {"about": "Of an ideal gas that is trapped at every collision, and then either leaves or takes this step, on 15 sites a nm².", "collisions_per_site_and_s_at_10_Pa": [5000.0, 4500.0, 4200.0], "log10_chance_per_collision": {"rev-vdW-DF2": [-0.9, -1.3, -1.6], "r²SCAN+rVV10": [-1.9, -2.2, -2.4], "optB88-vdW": [-0.5, -0.9, -1.3], "RPBE": [-11.0, -9.7, -8.7], "range": [10.5, 8.8, 7.4], "range_without_RPBE": [1.4, 1.3, 1.1]}}}, "in_rev-vdW-DF2": {"apart": {"SiCl3I*": "I to 1 Nb", "SiCl3*": "Si to 1 Nb; Cl to 1 Nb", "I*": "I to 1 Nb and 1 Si"}, "along_the_path": {"before": {"eV_against_the_top_on_the_structures_mesh": -0.21, "parting_Si2–I5_Å": 2.54, "bonded": "I to 1 Nb"}, "top": {"eV_against_the_top_on_the_structures_mesh": 0.0, "parting_Si2–I5_Å": 2.74, "bonded": "I to 1 Nb and 1 Si"}, "after": {"eV_against_the_top_on_the_structures_mesh": -1.46, "parting_Si2–I5_Å": 3.92, "bonded": "Cl to 1 Nb; Si to 1 Si; I to 1 Nb and 1 Si"}}, "at_the_top": {"bonds_to_the_slab_Å": {"I5–Nb(s)": [2.87], "I5–Si(s)": [3.01]}, "own_bonds_Å": {"Cl1–Si2": 2.08, "Si2–Cl3": 2.07, "Si2–Cl4": 2.08, "Si2–I5": 2.74}, "bader_charge_e": -0.3, "bader_charges_e": {"Cl1": -0.72, "Si2": 2.11, "Cl3": -0.73, "Cl4": -0.72, "I5": -0.24}, "work_function_eV": {"clean": 4.98, "with_it": 5.19}, "d_band_centre_of_the_bonded_atoms_when_clean_eV": 0.64, "largest_move_of_a_slab_atom_Å": 0.13, "wavenumbers_cm-1": "66i 14 29 38 47 63 86 92 123 140 177 241 427 503 532", "structure_Å": "Cl1 0.00 0.00 3.10; Si2 0.01 -2.07 3.17; Cl3 1.95 -2.81 3.13; Cl4 -0.68 -2.47 5.10; I5 -1.68 -3.88 1.99; Nb(s) -0.75 -4.31 -0.69; Si(s) -3.09 -5.57 -0.06"}}, "notes": ["SiCl3I* is taken as it lands from the gas, with no full bond from its Si to the slab. A form with one may be much lower, and may be the one in which it lands on another face.", "In RPBE the reactant lies above the free molecule at this structure, so that method's rates here mean little."], "run_times": ["a search for a fragment's poses with the learned potential PET-MAD (92 atoms): 563 s on 16 vCPUs (AMD EPYC).", "a search for a step's saddles with the learned potential PET-MAD (92 atoms): 1,228 s on 16 vCPUs (AMD EPYC).", "rev-vdW-DF2 search for a saddle and its ends in our DFT code, with the learned potential PET-MAD choosing the steps, 2 runs (92 atoms): 497 to 911 s each on 16 vCPUs (AMD EPYC).", "rev-vdW-DF2 relaxation of a slab in our DFT code (87 atoms): 33 s on 16 vCPUs (AMD EPYC).", "rev-vdW-DF2 single point on a slab in our DFT code, with a search for lower electronic states, 3 runs (87 to 92 atoms): 26 to 355 s each on 16 vCPUs (AMD EPYC).", "r²SCAN+rVV10 single point on a slab in our DFT code, with a search for lower electronic states, 2 runs (87 to 92 atoms): 156 to 167 s each on 16 vCPUs (AMD EPYC).", "optB88-vdW single point on a slab in our DFT code, with a search for lower electronic states, 2 runs (87 to 92 atoms): 63 to 64 s each on 16 vCPUs (AMD EPYC).", "RPBE single point on a slab in our DFT code, with a search for lower electronic states, 2 runs (87 to 92 atoms): 36 to 49 s each on 16 vCPUs (AMD EPYC).", "searches for saddles and their ends with a learned potential, and not DFT (92 atoms): 29 s on one shared H100.", "rev-vdW-DF2 force constants of an adsorbate by finite differences in our DFT code (92 atoms): 376 s on 16 vCPUs (AMD EPYC)."]}